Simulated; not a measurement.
{"formula": "Ba10CuZn4W5O30", "space_group": "P-1", "property": "orbital make-up of the electronic states", "method": {"name": "r²SCAN+U (U = 3 eV on Cu and 3 eV on W), with Löwdin's projections of the states", "program": "our DFT code", "known_error": "In our tests on eleven compounds of Cr to Ni, VASP's U, which acts on other orbitals than our DFT code's, gave the d states 1 to 9 points more of the valence edge, in one made the lowest empty state another band's, and moved the d states' centre up by up to 0.4 eV and the anion's p down by up to 0.6 in the five where those were compared, while another choice of orbitals often changes a share by 10 to 60% of itself."}, "notes": ["Our DFT code projects the states on free atoms' orbitals, made orthogonal by Löwdin's method, and our own script averages over energy, so counts and shares are approximate.", "A shell's centre is the mean energy of the middle 80% of its filled states, over all its element's atoms, and its marks are the means around their 10% and 90% points. Its count includes its share of the bonds, so a formally empty shell has one too.", "What a shell has below the lowest energy that is counted, as in the 2s bands of N, O and F, is left out, so its count can be short.", "In our tests against measurement (in arXiv:1505.05245 and arXiv:2007.11150), r²SCAN put the d states of Zn and Cd 1.6 to 3.2 eV too high.", "Energies are from the valence-band top, and states are counted down to −12 eV, or −17 for Ba 5p and Zn 3d. A shell may have gaps between its marks, so its centre is a mean and needn't be a level. Weight in a distant band can pull a mark far out, and the centre too.", "The U lowers the filled states of the shell that it acts on and raises the empty ones, so these figures depend on its size.", "The shares of the highest filled and the lowest empty state are means over any states that are degenerate with them. Those within 0.3 eV can differ, since a flatter band nearby can outweigh that state.", "The rest of the states lies in shells that aren't named, such as most elements' outer s, or in no orbital, as between the atoms. Most metals' empty p shells aren't projected on, so their neighbours' counts and shares take in part of that weight.", "The empty d shell of Ba is projected on for the shares, and not for the counts.", "The d shell of Ba is wide enough to take in part of the neighbours' states, so its weight in the filled states can be too high.", "These states are calculated without spin–orbit coupling, which would split Ba 5p and W 5d.", "The remaining notes are on the crystal's structure and ground state.", "In our tests on ten oxides and oxychlorides of divalent Cu, the gap in r²SCAN with a U missed measured ones by 0.4 eV on average, and was from 1.0 too narrow to 0.4 too wide.", "r²SCAN+U can choose the wrong magnetic order, or give one to a crystal that really has none.", "With a U, an order of the d orbitals can distort a crystal far more than it really does."], "caution": "The crystal's structure or ground state is in some doubt; see the notes after the results.", "structure": {"cell": {"a": 5.754, "b": 9.9, "c": 12.817, "alpha": 97.73, "beta": 102.66, "gamma": 105.66}, "sites": [["Ba", "2i", 0.0487, 0.4497, 0.65], ["Ba", "2i", 0.1536, 0.349, 0.9501], ["Ba", "2i", 0.2551, 0.2495, 0.2495], ["Ba", "2i", 0.3506, 0.1498, 0.5502], ["Ba", "2i", 0.4503, 0.0497, 0.8507], ["Cu", "1a", 0, 0, 0], ["Zn", "2i", 0.197, 0.7994, 0.6], ["Zn", "2i", 0.3984, 0.5999, 0.1998], ["W", "1h", 0.5, 0.5, 0.5], ["W", "2i", 0.0993, 0.9002, 0.2996], ["W", "2i", 0.2908, 0.6995, 0.8999], ["O", "2i", 0.0403, 0.4404, 0.147], ["O", "2i", 0.0436, 0.9561, 0.652], ["O", "2i", 0.0517, 0.9479, 0.1569], ["O", "2i", 0.1421, 0.8456, 0.9488], ["O", "2i", 0.1467, 0.8527, 0.4421], ["O", "2i", 0.1723, 0.3591, 0.4531], ["O", "2i", 0.2299, 0.2405, 0.7475], ["O", "2i", 0.2422, 0.7564, 0.2521], ["O", "2i", 0.2425, 0.747, 0.7574], ["O", "2i", 0.3386, 0.652, 0.0424], ["O", "2i", 0.3554, 0.6436, 0.5478], ["O", "2i", 0.3888, 0.1611, 0.0539], ["O", "2i", 0.428, 0.0408, 0.3464], ["O", "2i", 0.4318, 0.5558, 0.8521], ["O", "2i", 0.4536, 0.5475, 0.3574]], "relaxed_in": "r²SCAN+U (U = 3 eV on Cu and 3 eV on W)", "starting_structure": "a calculated one from the Materials Project"}, "values": {"filled_shells": {"Ba 5p": {"electrons_per_atom": 5.9, "centre_eV": -10.42, "lower_mark_eV": -10.7, "upper_mark_eV": -9.0}, "Cu 3d": {"electrons_per_atom": 9.2, "centre_eV": -3.46, "lower_mark_eV": -5.1, "upper_mark_eV": -1.1}, "Zn 3d": {"electrons_per_atom": 9.9, "centre_eV": -4.41, "lower_mark_eV": -5.3, "upper_mark_eV": -2.3}, "W 5d": {"electrons_per_atom": 3.0, "centre_eV": -4.04, "lower_mark_eV": -5.9, "upper_mark_eV": -3.0}, "O 2p": {"electrons_per_atom": 5.1, "centre_eV": -2.14, "lower_mark_eV": -5.0, "upper_mark_eV": -0.5}}, "shares_within_0.3_eV_of_the_valence_band_top_percent": {"O 2p": 87, "Cu 3d": 5, "Zn 3d": 4, "Ba 5d": 1, "the rest": 2}, "shares_within_0.3_eV_of_the_conduction_band_bottom_percent": {"Cu 3d": 70, "O 2p": 21, "W 5d": 2, "the rest": 6}, "shares_of_the_highest_filled_state_percent": {"O 2p": 75, "Cu 3d": 17, "Zn 3d": 5, "the rest": 3}, "shares_of_the_lowest_empty_state_percent": {"Cu 3d": 71, "O 2p": 20, "W 5d": 3, "the rest": 6}, "other_spins_edge_below_the_valence_band_top_eV": 0.13, "other_spins_edge_above_the_conduction_band_bottom_eV": 1.46, "top_and_bottom_have_opposite_spins": false}, "ground_state": {"method": "r²SCAN+U", "program": "our DFT code", "energy_above_hull_meV_per_atom": 4, "magnetic_order": "ferromagnetic", "kind_of_order_is_decided_in_this_method": false}, "notes_on_the_results": {"notes": ["The highest energy at which Ba 5p holds most of the states is −10.12 eV, and the next band begins 3.90 eV above that.", "The remaining notes are on the crystal's structure and ground state.", "The crystal's relaxation began in space group C2/m with 50 atoms in the primitive cell, and didn't keep that symmetry.", "The magnetic order is undecided, since the lowest states are too close to rank with confidence.", "The electrons with a U may settle in several states, and this is the lowest that a search found in this cell."]}, "run_times": {"this_property": ["Our DFT code, r²SCAN+U single point with density of states, 2 runs (50 atoms, 45 k-points, 330-point k-mesh for the density of states, spin-polarised): 12 min each on 16 vCPUs (AMD EPYC).", "Of these, the runs added for the analysis of the shells (methods run: r²SCAN+U) used 3.1 vCPU-hours.", "Of these, the runs added for the analysis of the band edges (methods run: r²SCAN+U) used 3.2 vCPU-hours.", "A calculation may also rest on runs that weren't added for it."]}}